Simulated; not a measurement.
{"material": "amorphous Sn₅₄Ge₂₃In₂₃ oxide", "family": "amorphous oxide semiconductors", "design": {"base": "Sn", "second": "In", "second_percent": 23, "third": "Ge", "third_percent": 23, "fourth": null, "fourth_percent": 0}, "nominal_atomic_percent": {"Ge": 7.97, "In": 7.97, "O": 65.34, "Sn": 18.72}, "method": "One cell of this glass, which learned potentials quenched from the melt and DFT then relaxed. One cell's values scatter about the glass's. Springs kept the hot anions from pairing. So fast a quench leaves more disorder than a real glass has, and the composition may really crystallise or unmix. VASP then calculated the cells in r²SCAN+rVV10 at one k-point, without spin. A cell counts as relaxed if no force is over 0.15 eV/Å. A learned potential proposes how the ions follow a strain or a field, and directions in which it slides are pinned. That can leave one cell's modulus a fifth too high. The moduli are Voigt's averages, an upper bound. Neighbours are counted within 1.32 times the cation's usual distance to its three nearest anions, and their means are over the cations. The mean bond length averages each kind of bond's median. The formation energy is from the elements' crystals and molecules, whose runs had their own cutoff and k-meshes, with no correction. The electrons' responses are plain r²SCAN's. ε∞ is from our DFT code, by perturbation theory on a 3×3×3 mesh, with the cells as VASP had relaxed them. The ions' part of κ is VASP's, with Born charges from a finite field at one k-point. The spectrum is VASP's, of independent electrons on a 3×3×3 mesh, with the empty bands raised by HSE06's shift. Tauc's line is fitted where α is 30,000 to 200,000 per cm, and no gap is given where it ends well below the cells' lowest transitions. The index is at 633 nm, from our DFT code's ε∞, with that spectrum's dispersion.", "check_against_measurements": {"summary": "Against measurements on dense films and bulk glasses of oxides and oxynitrides, this method's mean error, and its root-mean-square error in a change, were: density 1% low and 5% (45 cases); Young's modulus 18% low and 21% (29 cases); index 1% high and 3% (34 cases); dielectric constant κ 3% low and 37% (76 cases); Tauc gap 13% low and 23% (31 cases, and 1 with no value). Over amorphous materials of all sorts, they were 1% high and 2% for 50 bond lengths, and 1% high and 13% for 53 coordination numbers. No formation energy or thermal conductivity was compared. Those cases had ε∞ from VASP's finite field at one k-point, so the index and κ with our DFT code's ε∞ haven't been compared with measurements.", "properties": {"density": {"bar": "met", "least_change_taken_as_resolved": "12%"}, "Young's modulus": {"bar": "missed, with an error in a change of 21% (23% among films), against a bar of 11% and 64% for predicting no change", "least_change_taken_as_resolved": "26%"}, "refractive index": {"bar": "missed, with an error in a change of 4.1% among films, against a bar of 3.5% and 19% for predicting no change", "least_change_taken_as_resolved": "7%"}, "dielectric constant κ": {"bar": "missed, with an error in a change of 37% (45% among films), against a bar of 15% and 90% for predicting no change", "least_change_taken_as_resolved": "57%"}, "mean bond length": {"bar": "missed, with an error in a change of 2.7% among films, against a bar of 2% and 22% for predicting no change", "least_change_taken_as_resolved": "4%"}, "mean coordination number": {"bar": "missed, with an error in a change of 13% (15% among films), against a bar of 10% and 69% for predicting no change", "least_change_taken_as_resolved": "17%"}}}, "atoms_in_the_cell": {"Ge": 8, "In": 8, "O": 66, "Sn": 19}, "density_g_per_cm3": 6.11, "youngs_modulus_gpa": 117.362, "mean_coordination": 5.543, "mean_bond_length_angstrom": 2.046, "formation_energy_ev_per_atom": -1.751, "static_dielectric_constant": 12.18, "refractive_index": 2.048, "bulk_modulus_gpa": 101.769, "shear_modulus_gpa": 44.87, "electronic_dielectric_constant": 4.011, "hse06_gap_between_levels_at_gamma_ev": 2.41, "failures": [], "structure_from_the_learned_potential": {"cubic_cell_side_angstrom": 10.96, "positions_angstrom": {"Ge": [[5.597, 9.602, 6.512], [1.829, 7.895, 10.193], [9.086, 1.604, 4.181], [9.618, 9.28, 1.958], [4.214, 6.004, 10.592], [8.312, 7.921, 7.008], [7.116, 6.551, 9.666], [6.267, 4.949, 5.004]], "In": [[6.834, 5.715, 1.693], [6.281, 8.773, 3.693], [10.501, 5.593, 9.368], [9.106, 4.311, 6.592], [3.386, 2.882, 9.964], [2.387, 1.644, 6.832], [3.278, 8.858, 2.378], [2.698, 5.268, 6.734]], "O": [[5.581, 2.596, 9.303], [0.391, 9.164, 6.391], [4.55, 1.931, 6.499], [7.058, 7.335, 0.275], [0.224, 4.578, 2.62], [3.73, 0.668, 9.939], [7.323, 1.723, 3.454], [5.577, 4.844, 3.405], [10.133, 7.746, 2.666], [6.941, 8.604, 5.943], [7.24, 3.594, 0.805], [5.446, 10.424, 4.902], [0.059, 4.251, 0.048], [4.816, 6.114, 1.276], [7.88, 5.542, 5.356], [0.705, 6.708, 10.85], [10.208, 0.92, 7.816], [6.622, 0.628, 0.557], [2.387, 6.844, 2.056], [10.196, 0.302, 4.591], [1.884, 9.187, 3.922], [1.861, 2.133, 0.515], [4.793, 1.911, 3.318], [2.275, 9.151, 0.389], [4.392, 7.655, 3.843], [9.755, 3.088, 4.996], [2.884, 4.249, 2.24], [2.7, 0.167, 2.108], [2.584, 5.012, 4.635], [5.64, 5.532, 9.671], [5.327, 9.324, 1.892], [8.657, 5.038, 2.475], [3.438, 7.338, 9.761], [6.136, 9.592, 9.878], [8.994, 9.297, 0.311], [9.329, 7.817, 5.498], [2.133, 10.655, 7.671], [1.461, 2.151, 3.499], [9.334, 2.408, 10.77], [2.154, 7.277, 6.063], [0.042, 10.363, 1.983], [9.012, 9.437, 7.779], [7.952, 9.723, 2.612], [4.126, 8.872, 6.887], [1.704, 2.384, 8.757], [9.815, 3.655, 8.483], [9.48, 6.599, 7.664], [6.228, 10.875, 7.542], [8.392, 5.351, 10.059], [3.672, 4.087, 8.139], [7.706, 1.296, 9.057], [5.065, 5.308, 6.234], [7.889, 1.03, 5.665], [6.54, 3.281, 5.567], [10.595, 5.567, 5.15], [7.326, 4.071, 7.899], [0.401, 0.179, 10.01], [2.347, 0.326, 5.189], [7.043, 7.413, 8.177], [1.426, 3.384, 6.244], [0.952, 5.771, 7.844], [0.789, 8.384, 8.911], [4.515, 2.581, 0.871], [7.266, 7.035, 3.289], [2.881, 4.857, 10.61], [9.714, 1.968, 2.542]], "Sn": [[3.047, 2.255, 2.25], [10.861, 2.151, 9.452], [9.128, 6.533, 3.881], [0.197, 7.119, 6.486], [8.299, 0.317, 7.452], [6.995, 9.464, 0.692], [0.807, 3.885, 4.437], [2.102, 0.163, 0.124], [0.265, 10.139, 8.169], [1.0, 0.082, 3.633], [5.427, 3.579, 7.421], [7.788, 3.28, 9.703], [3.742, 5.857, 3.217], [9.674, 3.6, 1.505], [2.412, 9.34, 5.933], [5.741, 0.531, 9.616], [5.875, 1.453, 4.967], [6.219, 2.104, 1.785], [1.475, 5.271, 1.157]]}}, "structure_relaxed_by_dft": {"cubic_cell_side_angstrom": 10.935, "positions_angstrom": {"Ge": [[5.587, 9.569, 6.502], [1.81, 7.872, 10.158], [9.056, 1.577, 4.169], [9.615, 9.269, 1.927], [4.204, 5.989, 10.544], [8.305, 7.898, 6.969], [7.108, 6.549, 9.638], [6.256, 4.966, 4.999]], "In": [[6.82, 5.716, 1.688], [6.287, 8.772, 3.685], [10.474, 5.576, 9.345], [9.082, 4.289, 6.573], [3.367, 2.866, 9.95], [2.379, 1.634, 6.831], [3.275, 8.835, 2.366], [2.693, 5.255, 6.729]], "O": [[5.561, 2.582, 9.286], [0.403, 9.144, 6.374], [4.539, 1.937, 6.496], [7.035, 7.335, 0.272], [0.222, 4.562, 2.619], [3.703, 0.652, 9.942], [7.3, 1.706, 3.438], [5.573, 4.839, 3.393], [10.113, 7.707, 2.598], [6.939, 8.59, 5.912], [7.193, 3.601, 0.801], [5.421, 10.406, 4.895], [0.062, 4.222, 0.046], [4.799, 6.108, 1.259], [7.873, 5.552, 5.352], [0.69, 6.69, 10.836], [10.196, 0.938, 7.778], [6.597, 0.641, 0.551], [2.371, 6.831, 2.06], [10.171, 0.269, 4.585], [1.875, 9.145, 3.911], [1.826, 2.126, 0.537], [4.769, 1.927, 3.332], [2.278, 9.122, 0.376], [4.396, 7.639, 3.839], [9.728, 3.069, 4.979], [2.873, 4.236, 2.237], [2.711, 0.158, 2.117], [2.592, 4.978, 4.632], [5.635, 5.512, 9.624], [5.32, 9.318, 1.886], [8.636, 5.012, 2.479], [3.422, 7.321, 9.705], [6.114, 9.564, 9.853], [8.978, 9.298, 0.278], [9.335, 7.814, 5.458], [2.136, 10.618, 7.671], [1.449, 2.137, 3.506], [9.293, 2.393, 10.758], [2.163, 7.251, 6.035], [0.084, 10.34, 1.955], [8.999, 9.421, 7.758], [7.965, 9.722, 2.608], [4.117, 8.841, 6.889], [1.691, 2.381, 8.747], [9.799, 3.647, 8.457], [9.46, 6.578, 7.637], [6.214, 10.853, 7.525], [8.38, 5.343, 10.041], [3.658, 4.083, 8.141], [7.695, 1.299, 9.037], [5.056, 5.322, 6.237], [7.869, 1.026, 5.654], [6.529, 3.288, 5.553], [10.59, 5.553, 5.13], [7.31, 4.054, 7.89], [0.379, 0.174, 9.989], [2.361, 0.321, 5.182], [7.033, 7.406, 8.145], [1.413, 3.373, 6.251], [0.965, 5.77, 7.844], [0.736, 8.361, 8.898], [4.489, 2.583, 0.872], [7.267, 7.034, 3.274], [2.862, 4.845, 10.583], [9.699, 1.941, 2.53]], "Sn": [[3.035, 2.244, 2.26], [10.823, 2.15, 9.44], [9.131, 6.518, 3.856], [0.208, 7.101, 6.466], [8.289, 0.324, 7.437], [6.987, 9.462, 0.691], [0.806, 3.865, 4.439], [2.063, 0.156, 0.148], [0.259, 10.122, 8.144], [1.004, 0.069, 3.636], [5.411, 3.586, 7.416], [7.749, 3.272, 9.698], [3.731, 5.844, 3.214], [9.662, 3.58, 1.51], [2.419, 9.308, 5.915], [5.712, 0.522, 9.587], [5.858, 1.456, 4.968], [6.191, 2.112, 1.786], [1.47, 5.254, 1.156]]}}, "run_times": ["r²SCAN response to a field in our DFT code, 4 runs (98 to 101 atoms): 26 to 33 s each on one H100."]}